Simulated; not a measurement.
{"formula": "PdV2Se6", "space_group": "C2/m", "property": "electric field gradients and quadrupole couplings", "method": {"name": "r²SCAN+rVV10", "program": "dft", "known_error": "In our tests on 74 crystals, 83 quadrupole couplings of various elements lay typically 10% from the measured ones, and within 25% four times in five, though small ones can be far off."}, "notes": ["The gradients are for atoms at rest. Vzz is the tensor's principal value of largest size. A coupling is the size of eQVzz/h, for the isotope's tabulated quadrupole moment Q (Stone, IAEA, INDC(NDS)-0833, 2021). A site's number counts its element's sites in the structure's order."], "caution": "Some of these results are doubtful; see the notes after them.", "values": {"sites": {"Pd": {"Vzz_1e21_V_per_m2": null}, "V": {"Vzz_1e21_V_per_m2": 2.49, "asymmetry": 0.09, "Vzz_axis": "at 86° to its shortest bond (to Se)", "isotope": "51V", "quadrupole_coupling_size_MHz": 3.13, "highest_NQR_line_MHz": 0.669}, "Se1": {"Vzz_1e21_V_per_m2": -14.8, "asymmetry": 0.19}, "Se2": {"Vzz_1e21_V_per_m2": 9.15, "asymmetry": 0.38}, "Se3": {"Vzz_1e21_V_per_m2": -7.22, "asymmetry": 0.07}}}, "structure": {"cell": {"a": 12.412, "b": 3.212, "c": 10.173, "beta": 115.81}, "sites": [["Pd", "2a", 0, 0, 0], ["V", "4i", 0.3235, 0, 0.7085], ["Se", "4i", 0.0094, 0, 0.2457], ["Se", "4i", 0.218, 0, 0.132], ["Se", "4i", 0.3345, 0, 0.4569]], "relaxed_in": "r²SCAN+rVV10", "starting_structure": "a calculated one, made by putting other elements into a structure from the Materials Project or the Crystallography Open Database and relaxing it with the learned potential PET-OMat"}, "ground_state": {"method": "r²SCAN+rVV10", "program": "dft", "energy_above_hull_meV_per_atom": 51, "magnetic_order": "none"}, "notes_on_the_results": {"notes": ["In 10²¹ V/m², Vzz comes out as −2.43 (asymmetry 0.51) at Pd. That isn't given as a value, since it's what is left of large parts that cancel, on which our codes have disagreed.", "By Löwdin's projections, V's d orbitals hold 3.85 electrons, and dxy + dx²−y² − (dxz + dyz)/2 − dz² is +0.12, with z along the axis of Vzz. These counts move charge from anions to cations, so they compare only between sites with like neighbours, and to about 0.03 electron. A positive imbalance makes Vzz more positive, but uneven p orbitals, which aren't counted, often outweigh it.", "At Se1, Se2 and Se3, a coarser mesh of k-points may change the gradient by up to a quarter, or by 0.04 × 10²¹ V/m² where it is small."]}, "run_times": {"this_property": ["r²SCAN+rVV10 single point with electric field gradients, 2 runs (9 atoms): 20 s (1,152 k-points) and 31 s (2,541 k-points) on 16 vCPUs (AMD EPYC).", "r²SCAN+rVV10 single point (9 atoms, 480 k-points): 20 s on 16 vCPUs (AMD EPYC).", "Together these used 19 vCPU-minutes."]}}